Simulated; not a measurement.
{"formula": "YSi", "space_group": "Cmcm", "property": "surface energy and work function", "of": {"face": "(0 0 1)", "termination": "YSi, with YSi at 1.92 Å beneath it as cut"}, "method": {"name": "r²SCAN on a slab", "program": "dft", "known_error": "In our r²SCAN tests, work functions were 0.2 eV too low on average and up to 0.7 (37 faces of 16 crystals), and five elements' mean surface energies within 21% of measurement; compounds' are untested."}, "notes": ["The surface stress is rough: in our test on one face of a metal, it went from 0.8 to 1.9 N/m with the mesh and the thickness.", "The slab is bare and stoichiometric. A learned potential (PET-OMat) chose its cut and starting positions, from which r²SCAN relaxed it. A reconstruction may have been missed, and no other thickness was tried."], "structure": {"cell": {"a": 4.287, "b": 10.561, "c": 3.84}, "sites": [["Y", "4c", 0, 0.1404, 0.25], ["Si", "4c", 0, 0.4244, 0.25]], "relaxed_in": "r²SCAN", "starting_structure": "a calculated one from the Materials Project", "slab": {"atoms": 16, "thickness_A": 15.4, "surface_cell": {"a": 4.29, "b": 5.7, "gamma": 67.9}}}, "values": {"surface_energy_J_per_m2": 1.23, "work_function_eV": 3.12, "tensile_surface_stress_averaged_over_directions_N_per_m": 2.2, "outer_atoms_move_out_from_slab_middle_A": {"Y": 0.04, "Si": 0.05}}, "ground_state": {"method": "r²SCAN", "program": "dft", "energy_above_hull_meV_per_atom": 0, "magnetic_order": "none"}, "notes_on_the_results": {"notes": ["The cut breaks 17.7 Y–Si (2.96 Å), 13.3 Y–Y (3.53 to 3.69 Å) and 4.4 Si–Si (2.50 Å) bonds per nm², for the two new faces together."]}, "run_times": {"this_property": ["The learned potential PET-OMat, first guess at the structure, which DFT may not use (4 atoms): 9 s on 4 vCPUs (AMD EPYC).", "The learned potential PET-OMat, screening and relaxations of candidate slabs, 3 runs (at most 112 atoms): from 24 s (1 face) to 76 s (12 faces) on 16 vCPUs, summing to 2.1 min.", "r²SCAN relaxation in a fixed cell, 3 runs (cell with vacuum, 5 steps): from 20 s (12 atoms, 90 k-points) to 57 s (16 atoms, 81 k-points) on 16 vCPUs, summing to 2.0 min.", "r²SCAN single point, 3 runs (cell with vacuum): from 13 s (12 atoms, 195 k-points) to 21 s (16 atoms, 150 k-points) on 16 vCPUs, summing to 47 s.", "r²SCAN single point, 3 runs (4 atoms): from 11 s (2,535 k-points) to 14 s (2,550 k-points) on 4 vCPUs (AMD EPYC), summing to 36 s.", "Together these used 80 vCPU-minutes.", "These runs were for 3 cuts of its faces together."]}}